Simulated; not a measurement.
{"formula": "CuFeCrO4", "space_group": "P4_122", "property": "relaxed structure and formation energy", "method": {"name": "r²SCAN+U (U = 2.5 eV on Fe and 1 eV on Cr)", "program": "dft", "known_error": "On oxides and halides with a U in our tests, it missed measured formation enthalpies by 0.03 eV per atom and volumes by 1% on average. Its competing phases and elements may have used any of our builds. Put on one zero, their energies agreed within 0.13 meV per atom in nine of ten, but about one magnetic run in fifty ended in another state."}, "notes": ["A learned potential took the relaxation's first steps, and DFT finished it. No distortion of lower symmetry was looked for, except any that an order of spins or orbitals brings, so the crystal may be unstable against one.", "The hull is built from a list of measured and predicted phases of these elements, in the same method. Most of those were relaxed by a learned potential and then loosely by DFT, which in a few left the potential's cell as it was.", "The energies of the metals with a U, and of O₂, F₂ and Cl₂, each have a shift that is fitted to measured formation enthalpies.", "A label such as O1 counts that element's sites, in the structure's order.", "The formation energy is relative to fcc Cu, Fe's fitted energy, Cr's fitted energy and O₂'s fitted energy.", "Our list of phases has no other structure of this formula, so none was compared.", "r²SCAN binds monovalent Cu in oxides too weakly against divalent Cu and the metal, by about 0.1 eV for each Cu atom in our test against measurement. So it makes Cu₂O unstable against CuO and Cu, though the real one is stable.", "r²SCAN+U can choose the wrong magnetic order, or give one to a crystal that really has none."], "caution": "Some of these results are doubtful; see the notes after them.", "structure": {"cell": {"a": 5.796, "c": 8.633}, "sites": [["Cu", "4a", 0, 0.246, 0], ["Fe", "4c", 0.252, 0.252, 0.375], ["Cr", "4b", 0.5, 0.2459, 0], ["O", "8d", 0.0204, 0.254, 0.7397], ["O", "8d", 0.2543, 0.4851, 0.9856]], "relaxed_in": "r²SCAN+U (U = 2.5 eV on Fe and 1 eV on Cr)", "before_relaxation": {"source": "a calculated one from the Open Quantum Materials Database", "space_group": "P4_122", "cell": {"a": 5.845, "c": 8.484}, "sites": [["Cu", "4a", 0, 0.2438, 0], ["Fe", "4c", 0.2516, 0.2516, 0.375], ["Cr", "4b", 0.5, 0.2448, 0], ["O", "8d", 0.017, 0.2509, 0.7409], ["O", "8d", 0.2515, 0.4836, 0.9893]]}}, "values": {"formation_energy_eV_per_atom": -1.659, "energy_above_hull_meV_per_atom": 39, "band_gap_eV": 0.51, "gap_is_direct": true, "least_direct_gap_eV": 0.51, "density_g_per_cm3": 5.39, "volume_Å3_per_atom": 10.36, "magnetic_order": "ferrimagnetic", "kind_of_order_is_decided_in_this_method": true, "net_moment_μB_per_formula_unit": 1.0, "dimensions_of_bonding": 3, "is_polar": false, "nearest_neighbours_Å": {"Fe–O": 1.86, "Cr–O": 1.94, "Cu–O": 1.97}, "neighbours": {"Cu": "6 O (2 at 1.97, 2 at 2.03 and 2 at 2.25 Å) [CuO₆ octahedron, uneven bonds, angles 83 to 97°]", "Fe": "4 O (2 at 1.86 and 2 at 1.94 Å) [FeO₄ tetrahedron]", "Cr": "6 O (2 at 1.94, 2 at 1.99 and 2 at 2.04 Å) [CrO₆ octahedron, angles 84 to 95°]", "O1": "1 Fe at 1.86 Å, 1 Cr at 1.94 Å and 2 Cu at 1.97 and 2.25 Å", "O2": "1 Fe at 1.94 Å, 2 Cr at 1.99 and 2.04 Å and 1 Cu at 2.03 Å"}, "shortest_distances_of_other_pairs_Å": {"Cu–Cr": 2.9, "Cu–Cu": 2.95, "Cr–Cr": 3.0, "Fe–Cr": 3.4, "Cu–Fe": 3.41, "Fe–Fe": 3.6}, "lowest_mixture_of_other_formulas": [{"formula": "Cr2O3", "space_group": "R-3c", "share_of_atoms": 0.357, "formation_energy_eV_per_atom": -2.375, "structure_is_from": "the Materials Project"}, {"formula": "Fe2O3", "space_group": "R-3c", "share_of_atoms": 0.357, "formation_energy_eV_per_atom": -1.703, "structure_is_from": "the Materials Project"}, {"formula": "CuO", "space_group": "C2/c", "share_of_atoms": 0.286, "formation_energy_eV_per_atom": -0.845, "structure_is_from": "the Materials Project"}], "energy_above_that_mixture_meV_per_atom": 39}, "notes_on_the_results": {"notes": ["Through its 6 O, Cu shares edges with 2 Cu and 4 Cr, and corners with 6 Fe. Through its 4 O, Fe shares corners with 6 Cu and 6 Cr. Through its 6 O, Cr shares edges with 4 Cu and 2 Cr, and corners with 6 Fe.", "Occupations of the d shells' natural orbitals, out of 1 for each spin, with U = 1 eV on Cr and 2.5 eV on Fe: Fe, majority 1.00, 0.99 × 4 and minority 0.23, 0.22, 0.20, 0.15, 0.11; Cr, majority 0.98, 0.97 × 2, 0.31, 0.29 and minority 0.26, 0.24, 0.11, 0.10 × 2.", "The band gap is direct, at M. Both edges of the gap belong to the majority spin.", "The crystal has moments on Cu, which has no U, and in our tests on such compounds the gap in r²SCAN+U was typically a third of HSE06's."]}, "run_times": {"relaxation_and_ground_state": ["The learned potential PET-OMat, first guess at the structure, which DFT may not use (28 atoms): 10 s on 4 vCPUs (Intel Xeon).", "r²SCAN+U single point, 8 runs (28 atoms): from 37 s (64 k-points, light settings) to 63 s (64 k-points, spin-polarised, light settings) on 4 vCPUs (Intel Xeon), summing to 6.7 min.", "r²SCAN+U single point, 66 runs (spin-polarised): from 12 s (28 atoms, 64 k-points, light settings) to 1.8 min (56 atoms, 32 k-points, light settings) on 16 vCPUs, summing to 37 min.", "r²SCAN+U search for the lowest filling of the orbitals (28 atoms, 8 k-points, spin-polarised, light settings): 2.6 min on 4 vCPUs (Intel Xeon).", "r²SCAN+U relaxation, 6 runs (spin-polarised): from 25 s (28 atoms, 64 k-points, 7 steps) to 5.2 min (56 atoms, 36 k-points, 8 steps) on 16 vCPUs, summing to 11 min.", "r²SCAN+U single point with band energies, 3 runs (28 atoms, 150 k-points, spin-polarised): from 31 s (bands at 69 k-points) to 53 s (bands at 11 k-points) on 16 vCPUs, summing to 2.3 min.", "Together these used 14 vCPU-hours."]}}